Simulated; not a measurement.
{"formula": "Rb2Pt3S4", "space_group": "Fmmm", "property": "Seebeck coefficient against doping and temperature", "of": {"carriers": "electrons"}, "method": {"name": "Boltzmann equation at a constant relaxation time, on r²SCAN's bands with spin–orbit coupling and without rVV10", "program": "The DFT code and BoltzTraP2 26.3.1", "known_error": "In our only tests with gaps over 1 eV in r²SCAN, on three oxides and TiCoSb, whose gaps reach 2.2 eV, it fell short of all 14 measured coefficients, typically by a third."}, "notes": ["BoltzTraP2 interpolated the bands from 236 k-points that symmetry leaves distinct, and misses further points near the edges by about 1 meV.", "Each mass is that of one parabolic band with as many electrons and the same conductivity or Seebeck coefficient.", "The values without an axis are for grains of all orientations side by side.", "While one sign of carrier conducts, the coefficient depends on how the relaxation time changes with energy, and not on its length. The second set of values has scattering in proportion to the density of states, which in doped crystals missed measurements by more, nearly always falling short, and sometimes had the wrong sign.", "The highest power factor is sought among the dopings of 10¹⁷ to 10²¹ per cm³ that give the coefficient the carriers' own sign, and leave the Fermi level within 0.5 eV of the gap.", "Doping only moves the Fermi level in the static crystal's bands, which is crude at 10²¹ per cm³. Phonon drag and polarons are left out, and whether the crystal can be so doped or so heated isn't calculated.", "The remaining notes are on the crystal's structure and ground state.", "The gap in r²SCAN+rVV10 is typically 20 to 30% too narrow, by our tests."], "values": {"net_doping_per_cm3": [1e+18, 1e+19, 1e+20, 1e+21], "seebeck_coefficient_microvolt_per_K": {"300 K": [-601, -404, -220, -84], "600 K": [-703, -505, -310, -127], "900 K": [-745, -548, -350, -156]}, "seebeck_coefficient_with_scattering_by_density_of_states_microvolt_per_K": {"300 K": [-522, -325, -142, -46], "600 K": [-628, -430, -237, -75], "900 K": [-685, -488, -292, -108]}, "seebeck_coefficient_by_axis_microvolt_per_K": {"a": {"300 K": [-586, -389, -202, -69], "600 K": [-686, -488, -293, -118], "900 K": [-735, -538, -340, -151]}, "b": {"300 K": [-660, -463, -278, -104], "600 K": [-742, -544, -346, -144], "900 K": [-768, -570, -372, -170]}, "c": {"300 K": [-605, -408, -224, -89], "600 K": [-706, -508, -313, -126], "900 K": [-743, -546, -348, -151]}}, "conductivity_over_relaxation_time_1e18_per_ohm_m_s": {"300 K": [0.028, 0.28, 2.7, 23], "600 K": [0.022, 0.22, 2.2, 19], "900 K": [0.017, 0.17, 1.7, 14]}, "conductivity_over_relaxation_time_by_axis_1e18_per_ohm_m_s": {"a": {"300 K": [0.05, 0.5, 4.7, 31], "600 K": [0.035, 0.35, 3.3, 26], "900 K": [0.025, 0.25, 2.4, 20]}, "b": {"300 K": [0.011, 0.11, 1.2, 17], "600 K": [0.014, 0.14, 1.4, 14], "900 K": [0.012, 0.12, 1.2, 11]}, "c": {"300 K": [0.023, 0.23, 2.2, 20], "600 K": [0.019, 0.19, 1.9, 16], "900 K": [0.015, 0.15, 1.4, 12]}}, "undoped_seebeck_coefficient_microvolt_per_K": {"900 K": -435}, "undoped_seebeck_coefficient_with_scattering_by_density_of_states_microvolt_per_K": {"900 K": -150}, "undoped_seebeck_coefficient_by_axis_microvolt_per_K": {"a": {"900 K": -625}, "b": {"900 K": -244}, "c": {"900 K": -338}}, "undoped_conductivity_over_relaxation_time_1e18_per_ohm_m_s": {"900 K": 0.00063}, "undoped_conductivity_over_relaxation_time_by_axis_1e18_per_ohm_m_s": {"a": {"900 K": 0.00081}, "b": {"900 K": 0.00052}, "c": {"900 K": 0.00058}}, "undoped_carriers_of_each_sign_per_cm3": {"900 K": 2.6e+16}, "fermi_level_above_the_conduction_band_bottom_eV": {"300 K": [-0.11, -0.05, 0.02, 0.13], "600 K": [-0.29, -0.17, -0.05, 0.1], "900 K": [-0.5, -0.32, -0.14, 0.06]}, "conductivity_mass_in_electron_masses": {"300 K": [1.0, 1.0, 1.0, 1.2], "600 K": [1.3, 1.3, 1.3, 1.5], "900 K": [1.6, 1.6, 1.7, 2.0]}, "seebeck_mass_in_electron_masses": {"300 K": [2.3, 2.3, 2.4, 2.9], "600 K": [2.5, 2.5, 2.6, 2.4], "900 K": [2.4, 2.4, 2.3, 2.2]}, "highest_power_factor_over_relaxation_time_1e10_W_per_m_K2_s": {"300 K": 18, "600 K": 33, "900 K": 37}, "doping_at_that_power_factor_per_cm3": {"300 K": 5e+20, "600 K": 6e+20, "900 K": 7e+20}, "seebeck_coefficient_at_that_power_factor_microvolt_per_K": {"300 K": -117, "600 K": -171, "900 K": -188}, "gap_of_these_bands_eV": 1.56}, "structure": {"cell": {"a": 6.344, "b": 10.894, "c": 12.715}, "sites": [["Rb", "8i", 0, 0, 0.3479], ["Pt", "4a", 0, 0, 0], ["Pt", "8e", 0.25, 0.25, 0], ["S", "16m", 0, 0.1671, 0.1172]], "relaxed_in": "r²SCAN+rVV10", "starting_structure": "a measured one from the Crystallography Open Database"}, "ground_state": {"method": "r²SCAN+rVV10", "program": "dft", "energy_above_hull_meV_per_atom": 16, "magnetic_order": "none"}, "notes_on_the_results": {"notes": ["The bands have a gap of 1.56 eV, against a gap of 1.57 eV without spin–orbit coupling.", "Within 0.3 eV of their bottom, the conduction bands have minima at a point near k = (0.42, 0, 1) (2 valleys), at a point near k = (0, 0.72, 1) (2 valleys, 0.07 eV higher) and at the zone-boundary point k = (0, 1, 0) (one valley, 0.24 eV higher). Here k is in the reciprocal axes of the conventional cell. Valleys with a barrier of under 15 meV between them count as one.", "The undoped values hang on the gap, and the coefficient above all on the assumption that electrons and holes have the same relaxation time. At 900 K they hold only for a perfect crystal, since a real one's defects can outnumber so few carriers. At 300 and 600 K the gap is too wide for the sums to give them."]}, "run_times": {"this_property": ["r²SCAN single point, 2 runs (9 atoms): 6 s (45 k-points) and 10 s (180 k-points) on 4 vCPUs (AMD EPYC).", "r²SCAN single point with band energies, 3 runs (9 atoms, 45 k-points): from 6 s (bands at 15 k-points) to 13 s (bands at 60 k-points) on 4 vCPUs (AMD EPYC), summing to 27 s.", "r²SCAN+SOC single point with band energies, 3 runs (9 atoms, 45 k-points): from 9 s (bands at 42 k-points) to 43 s (bands at 167 k-points) on 16 vCPUs (Intel Xeon), summing to 72 s.", "BoltzTraP2, band interpolation and Boltzmann transport (9 atoms, 7 bands, 236 irreducible k-points): 4 s on 4 vCPUs (AMD EPYC).", "BoltzTraP2, band interpolation and search for valleys (9 atoms, 7 bands, 236 irreducible k-points): 3 s on 4 vCPUs (AMD EPYC).", "Together these used 23 vCPU-minutes."]}}